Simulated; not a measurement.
{"series": "Knocking atoms off GaN(0001), with three Cl for every four top Ga atoms, along the normal", "what_changes": "the kicked atoms", "about": "These values are gathered from the members' own records, and the series may have further members that aren't given here. A pair of members is compared in the methods that have both. The methods disagree on it if two put it in opposite orders, each by more than any stated margin, and it's otherwise too close to tell if one is within that margin. Signs are counted likewise. A percentage is null where the mean size is within the margin. Agreement between methods doesn't show that they're right.", "quantities": [{"quantity": "the least kick that takes it off, in eV", "methods_and_checks": ["Molecular dynamics in r²SCAN in VASP, on few k-points, with each threshold found to within 3%. Where surfaces are compared, each has one site, chosen for its few bonds to the host, and beside a foreign atom if any is. It needn't be the easiest site. A group's atoms all get the same velocity, and the threshold for a recoil of just one of them could be quite different. A sample was searched again in other functionals. Three thresholds in r²SCAN were checked against electron-beam damage. A threshold's largest part is the energy to free an atom, which was checked by 24 elements' cohesive energies, without zero-point or spin–orbit terms. In r²SCAN those are a mean of 0.36 eV (6%) off, and the differences between elements 0.51 eV (25%), of which 94% have the right sign. The three thresholds meet the marks that were set beforehand, and those differences miss theirs, of 20%. Neither check has a surface of this sort, so it's unchecked."], "members": [{"member": "Cl from atom 106, with 2 bonds to Ga", "note": "Its own record lists doubts.", "r²SCAN": 4.66}, {"member": "Cl from atom 109, with 1 bond to Ga", "r²SCAN": 4.47}, {"member": "Ga from atom 84, with 5 bonds to Cl and N", "note": "GaCl₃ leaves. Its own record lists doubts.", "r²SCAN": 6.95}, {"member": "GaCl from atom 84, with 5 bonds to Cl, Ga and N", "note": "GaCl₃ leaves. Its own record lists doubts.", "r²SCAN": 8.5}, {"member": "N from atom 77, with 4 bonds to Ga", "note": "It probably has to squeeze past another atom.", "r²SCAN": 12.1}]}, {"quantity": "the frozen removal energy, in eV", "methods_and_checks": ["In VASP, on few k-points. The energy to take the kicked atoms far away with every atom frozen, theirs and the slab's, as single points on the r²SCAN structure. The slab and the free atoms are each neutral, and each the lowest that a few starting spins led to. The other methods start from r²SCAN's electronic states, and only rVV10 has long-range dispersion. Nothing relaxes, so it's more than a desorption energy. It can't be measured."], "members": [{"member": "Cl from atom 106, with 2 bonds to Ga", "note": "Its own record lists doubts.", "r²SCAN": 4.36, "r²SCAN+rVV10": 4.54, "PBEsol": 4.45, "RPBE": 3.7, "HSE06": 4.32}, {"member": "Cl from atom 109, with 1 bond to Ga", "r²SCAN": 4.27, "r²SCAN+rVV10": 4.44, "PBEsol": 4.36, "RPBE": 3.72, "HSE06": 4.24}, {"member": "Ga from atom 84, with 5 bonds to Cl and N", "note": "Its own record lists doubts.", "r²SCAN": 10.07, "r²SCAN+rVV10": 10.37, "PBEsol": 10.45, "RPBE": 8.75, "HSE06": 10.26}, {"member": "GaCl from atom 84, with 5 bonds to Cl, Ga and N", "note": "Its own record lists doubts.", "r²SCAN": 7.63, "r²SCAN+rVV10": 8.11, "PBEsol": 7.73, "RPBE": 5.67, "HSE06": 7.65}, {"member": "N from atom 77, with 4 bonds to Ga", "r²SCAN": 8.67, "r²SCAN+rVV10": 8.8, "PBEsol": 8.97, "RPBE": 7.92, "HSE06": 8.71}], "agreement": {"margin": 0.1, "all methods": {"on_each_member's_sign": {"agree": 5, "disagree": 0}, "on_each_pair's_order": {"agree": 9, "disagree": 0, "too_close_to_tell": 1}}, "r²SCAN+rVV10 against r²SCAN": {"on_each_member's_sign": {"agree": 5, "disagree": 0}, "on_each_pair's_order": {"agree": 9, "disagree": 0, "too_close_to_tell": 1}, "mean_difference": 0.252, "mean_absolute_difference_as_percent_of_the_mean_size": 3.6, "mean_absolute_difference_in_changes_between_members_as_percent_of_their_mean_size": 5.2}, "PBEsol against r²SCAN": {"on_each_member's_sign": {"agree": 5, "disagree": 0}, "on_each_pair's_order": {"agree": 9, "disagree": 0, "too_close_to_tell": 1}, "mean_difference": 0.192, "mean_absolute_difference_as_percent_of_the_mean_size": 2.7, "mean_absolute_difference_in_changes_between_members_as_percent_of_their_mean_size": 5.0}, "RPBE against r²SCAN": {"on_each_member's_sign": {"agree": 5, "disagree": 0}, "on_each_pair's_order": {"agree": 9, "disagree": 0, "too_close_to_tell": 1}, "mean_difference": -1.05, "mean_absolute_difference_as_percent_of_the_mean_size": 15.0, "mean_absolute_difference_in_changes_between_members_as_percent_of_their_mean_size": 21.9}, "HSE06 against r²SCAN": {"on_each_member's_sign": {"agree": 5, "disagree": 0}, "on_each_pair's_order": {"agree": 9, "disagree": 0, "too_close_to_tell": 1}, "mean_difference": 0.036, "mean_absolute_difference_as_percent_of_the_mean_size": 0.9, "mean_absolute_difference_in_changes_between_members_as_percent_of_their_mean_size": 3.3}}}]}